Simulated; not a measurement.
{"fragment": "Al(CH3)F", "formula": "AlCH3F", "face": "Rh(100)", "about": "Part of a network of reactions for the thermal atomic layer deposition of Rh on itself. The slab was cut from the crystal at rev-vdW-DF2's lattice (a = 3.811 Å), and is 7.6 Å thick, with its lowest 60% of atoms held. In rev-vdW-DF2 its surface energy is 14% above that of the lowest face that was tried, (111). In rev-vdW-DF2's tests of this slab with Cl, CO and an adatom, a finer k-mesh than the energies' moved an energy of adsorption by up to 0.01 eV (0.6%), a wider cell (where the site was the same) by 0.007 eV (0.4%), and more held layers by 0.02 eV (1.1%), where the percentages are of those energies' mean size.", "method": "Plane-wave PAW DFT. rev-vdW-DF2 made the structures and vibrations, from starts that learned potentials proposed, and r²SCAN+rVV10, optB88-vdW and RPBE are single points on those structures. optB88-vdW is close kin to rev-vdW-DF2, so their agreement shows little, and RPBE has no dispersion, so it binds large fragments too weakly. A star marks what is adsorbed. Each fragment is alone in its cell on a clean face, where a film that grows is crowded and rough. Energies are electronic, with no zero-point energy unless they say so. The slab is Rh80, with its lowest 48 atoms held, in a cell of 1.16 nm² by 25 Å, with a dipole correction. Its k-mesh is 2×2 shifted for structures and 3×3 for energies, which are extrapolated from a Gaussian smearing of 0.2 eV. Each energy had a search for lower electronic states. rev-vdW-DF2's also tested for a magnet, and the other methods have spin only where it found one. Free molecules and solids were relaxed in rev-vdW-DF2 too, in cells and meshes of their own, and each method has one cutoff for them and the slab. Atoms count as bonded within 1.22 times the sum of their covalent radii plus 0.1 Å, and hollows of different stacking aren't told apart. Wavenumbers are with the slab held still, so by the reduced mass the stretch of a bond to one of its atoms is too low, by up to about half where that atom is much the lighter.", "search": "The learned potential PET-MAD relaxed 112 starts, which were made by docking it at random sites. It then tried 64 changes to the lowest. Another learned potential relaxed 144 more starts. DFT relaxed 3 of the proposed structures.", "known_errors": ["Against 9 binding energies of H, O and small molecules on Ru, Rh and Ir, derived from measurements, the mean absolute error was 0.33 eV (29% of the mean size) in rev-vdW-DF2, 0.49 (43%) in r²SCAN+rVV10, 0.33 (29%) in optB88-vdW and 0.29 (25%) in RPBE. In rev-vdW-DF2, all of them were too strong. RPBE's error is mostly that of NH₃ and two alkanes, which it binds too weakly or not at all. In rev-vdW-DF2, 7 differences between them of over 0.2 eV (0.61 on average) were 25% off, and 100% had the right sign. So rev-vdW-DF2 missed our pass mark (0.2 eV and 25%, with differences under 50% off and 85% right in sign). Trends between faces are barely tested. No measured case had a halogen, a precursor or a large ligand, or was on Mo or a compound.", "In all 26 whole reactions that were checked against tabulated enthalpies (of metal halides, carbonyls and RuO₄), all four methods put the way from the gaseous precursor to the film too far uphill, by a mean 1.6 to 1.9 eV a molecule (47% to 57% of the mean size). Their spread doesn't show this error, and how it's shared among the steps is unknown.", "A random 75 early fragments were searched again, about three times as hard and from another seed. In rev-vdW-DF2 that found a state over 0.1 eV lower (3% of a mean formation energy) in 6 of them, by at most 0.8 eV. The larger ones among them had had about 50 to 65 starts on PET-MAD, where later ones have 112."], "first_starts_that_became_something_else_on_PET-MAD": {"AlF* + CH3*": 61}, "formation_energy_eV": {"reaction": "Al(solid) + CH4(g) + HF(g) → Al(CH3)F* + H2(g)", "rev-vdW-DF2": -2.68, "r²SCAN+rVV10": -3.01, "optB88-vdW": -2.77, "RPBE": -1.7, "range": "1.31 eV, 52% of their mean size (0.33 eV without RPBE)", "signs": "agree"}, "in_rev-vdW-DF2": {"bonded": "Al to 4 Rh; C to 2 Rh", "bonds_to_the_slab_Å": {"Al1–Rh(s)": [2.47, 2.48, 2.63, 2.65], "C2–Rh(s)": [2.3, 2.37]}, "own_bonds_Å": {"Al1–C2": 2.25, "C2–H3": 1.11, "C2–H4": 1.12, "C2–H5": 1.13, "Al1–F6": 1.67}, "bader_charge_e": 0.86, "bader_charges_e": {"Al1": 2.13, "C2": -0.56, "H3": 0.07, "H4": 0.05, "H5": 0.04, "F6": -0.87}, "work_function_eV": {"clean": 5.37, "with_it": 5.54}, "d_band_centre_of_the_bonded_atoms_when_clean_eV": -1.69, "largest_move_of_a_slab_atom_Å": 0.13, "wavenumbers_cm-1": "53 83 92 161 181 220 266 276 333 414 635 790 1154 1290 1324 2636 2694 2918", "poses_and_their_eV_above_it_on_the_structures_mesh": [["Al to 4 Rh; C to 2 Rh", 0.0], ["Al to 4 Rh; F to 1 Rh", 0.31]], "structure_Å": "Al1 0.00 0.00 1.73; C2 -2.24 -0.04 1.89; H3 -1.82 -0.05 2.92; H4 -2.99 -0.87 1.87; H5 -2.87 0.90 1.83; F6 0.38 0.01 3.35; Rh(s) 1.13 -1.35 -0.01; Rh(s) 1.13 1.37 -0.01; Rh(s) -1.58 -1.35 0.12; Rh(s) -1.58 1.39 0.12"}, "run_times": ["a search for a fragment's poses with the learned potential PET-MAD (86 atoms): 615 s on 16 vCPUs (AMD EPYC).", "relaxations with a learned potential, and not DFT (86 atoms): 23 s on one shared H100.", "rev-vdW-DF2 relaxation of a slab, 4 runs (80 to 86 atoms): 67 to 215 s each on 16 vCPUs (AMD EPYC, Intel Xeon).", "rev-vdW-DF2 single point on a slab, with a search for lower electronic states, 3 runs (80 to 86 atoms): 36 to 509 s each on 16 vCPUs (AMD EPYC).", "r²SCAN+rVV10 single point on a slab, with a search for lower electronic states, 2 runs (80 to 86 atoms): 157 to 768 s each on 16 vCPUs (AMD EPYC, Intel Xeon).", "optB88-vdW single point on a slab, with a search for lower electronic states, 2 runs (80 to 86 atoms): 120 to 129 s each on 16 vCPUs (Intel Xeon).", "RPBE single point on a slab, with a search for lower electronic states, 2 runs (80 to 86 atoms): 77 to 153 s each on 16 vCPUs (Intel Xeon).", "rev-vdW-DF2 force constants of an adsorbate by finite differences in the DFT code (86 atoms): 960 s on 16 vCPUs (AMD EPYC)."]}